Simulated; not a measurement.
{"formula": "Cs2PbO2", "space_group": "P-1", "property": "phonon spectrum", "method": {"name": "harmonic phonons by finite displacements in r²SCAN+rVV10", "program": "The DFT code for the forces and phonopy 4.13 for the interpolation, with our own scripts for the force constants and sums", "known_error": "In our tests of r²SCAN on insulators without moments, the highest optical frequency at Γ, without any longitudinal shift, was typically 1.3% from the measured one (91 crystals) and the entropy at 298 K 1.2% (62), with nine in ten within about 6 and 4%, but one soft polar mode was 30% too low."}, "notes": ["The force constants are from frozen waves at 8 distinct wavevectors, on a superlattice that is at least 15 Å across.", "The LO–TO splitting is from Born charges and ε∞ found by perturbation theory with r²SCAN.", "The optical frequencies at Γ are without the shift of the longitudinal modes.", "The sums over the modes are given whether or not the crystal survives to each temperature, and leave out anharmonicity and thermal expansion.", "An instability between the calculated wavevectors could be missed, as could a weak one to a uniform strain.", "The Debye temperature is that of a Debye spectrum with the same mean frequency, and can lie far from the usual one, which rests on the sound waves.", "The dispersion's lines are in the reciprocal axes of the conventional cell, and run from Γ up to the wave that doubles the primitive cell. A point with * is interpolated, which is least sure for the lowest branches, and can make a real mode imaginary. At ζ = 0 the longitudinal modes have their shift for that direction.", "Wavevectors q are in the reciprocal axes of the conventional cell.", "The vibrations are calculated without spin–orbit coupling, which can shift them with such heavy atoms.", "The remaining notes are on the crystal's structure and ground state.", "The gap in r²SCAN+rVV10 is typically 20 to 30% too narrow, by our tests."], "structure": {"cell": {"a": 7.798, "b": 8.022, "c": 10.778, "alpha": 77.19, "beta": 70.15, "gamma": 60.8}, "sites": [["Cs", "2i", -0.0023, 0.2501, 0.497], ["Cs", "2i", 0.012, 0.0545, 0.1774], ["Cs", "2i", 0.4643, 0.9278, 0.8616], ["Cs", "2i", 0.4947, 0.4424, 0.8132], ["Pb", "2i", 0.0349, 0.5575, 0.1259], ["Pb", "2i", 0.4918, 0.2001, 0.5293], ["O", "2i", 0.1919, 0.3161, 0.9904], ["O", "2i", 0.2074, 0.7086, 0.0264], ["O", "2i", 0.2921, 0.9135, 0.3591], ["O", "2i", 0.3344, 0.015, 0.6222]], "relaxed_in": "r²SCAN+rVV10", "starting_structure": "a calculated one from the Materials Project"}, "values": {"has_imaginary_modes": false, "highest_frequency_cm-1": 525, "optical_frequencies_at_gamma_cm-1": [26, 32, 34, 42, 43, 44, 45, 47, 47, 48, 50, 52, 55, 57, 58, 58, 63, 64, 67, 70, 70, 78, 79, 79, 87, 89, 91, 95, 96, 101, 103, 131, 134, 164, 168, 172, 176, 184, 205, 207, 216, 267, 277, 285, 304, 315, 322, 335, 353, 376, 391, 392, 402, 483, 490, 498, 504], "highest_longitudinal_frequency_at_gamma_cm-1": 525, "frequencies_at_zone_boundary_cm-1": {"q = (0, 0, 1/2)": [16, 19, 19, 23, 32, 38, 38, 43, 45, 46, 46, 47, 50, 50, 52, 56, 58, 60, 61, 62, 62, 64, 66, 68, 74, 76, 81, 88, 90, 94, 95, 99, 103, 107, 132, 132, 166, 169, 173, 174, 184, 209, 213, 214, 272, 272, 291, 311, 316, 323, 337, 357, 388, 391, 401, 409, 482, 488, 504, 516], "q = (1/2, 1/2, 1/2)": [23, 24, 33, 34, 35, 37, 40, 41, 44, 47, 49, 50, 51, 53, 55, 56, 62, 64, 66, 67, 69, 70, 71, 72, 75, 75, 80, 81, 85, 91, 92, 94, 95, 100, 131, 134, 157, 162, 166, 170, 220, 220, 237, 244, 246, 252, 275, 282, 316, 320, 337, 360, 394, 397, 418, 429, 489, 492, 500, 503], "q = (1/2, 1/2, 0)": [25, 30, 31, 33, 35, 40, 40, 44, 44, 45, 50, 51, 53, 53, 56, 56, 58, 62, 64, 65, 68, 69, 69, 72, 76, 78, 82, 82, 87, 89, 93, 96, 96, 97, 131, 134, 157, 162, 167, 169, 218, 227, 228, 243, 248, 258, 273, 282, 316, 321, 334, 356, 404, 404, 406, 422, 485, 494, 502, 503], "q = (0, 1/2, 0)": [25, 27, 28, 30, 32, 37, 43, 44, 46, 46, 48, 52, 55, 55, 56, 58, 59, 61, 63, 63, 64, 66, 66, 72, 77, 80, 82, 83, 87, 89, 94, 95, 98, 99, 131, 132, 165, 166, 170, 175, 203, 204, 215, 224, 261, 266, 290, 304, 319, 322, 354, 361, 387, 387, 396, 402, 481, 489, 507, 508], "q = (0, 1/2, 1/2)": [25, 27, 27, 29, 31, 39, 40, 41, 46, 48, 51, 51, 52, 56, 56, 58, 59, 60, 64, 65, 66, 67, 70, 70, 77, 78, 81, 86, 86, 89, 92, 95, 96, 102, 131, 132, 166, 167, 169, 171, 200, 207, 212, 228, 264, 267, 284, 303, 318, 322, 338, 365, 381, 389, 399, 416, 483, 487, 494, 516], "q = (1/2, 0, 1/2)": [28, 30, 31, 33, 37, 39, 40, 43, 44, 47, 48, 50, 52, 53, 56, 57, 59, 61, 64, 66, 67, 68, 73, 75, 76, 80, 80, 84, 85, 88, 90, 95, 96, 100, 131, 133, 161, 166, 168, 171, 210, 221, 224, 236, 254, 264, 277, 286, 318, 320, 340, 363, 390, 390, 411, 413, 489, 491, 495, 506], "q = (1/2, 0, 0)": [28, 29, 31, 32, 35, 36, 38, 44, 44, 48, 49, 50, 52, 53, 56, 58, 61, 62, 65, 65, 67, 72, 73, 74, 77, 81, 82, 82, 86, 86, 90, 93, 97, 99, 131, 133, 162, 166, 166, 173, 207, 220, 230, 235, 255, 259, 281, 285, 318, 318, 348, 363, 391, 394, 405, 413, 486, 488, 502, 504]}, "dispersion_cm-1": {"(ζ, 0, 0)": {"ζ = 0": [0, 0, 0, 27, 32, 33, 42, 43, 45, 45, 47, 47, 50, 51, 52, 55, 58, 58, 59, 63, 64, 67, 70, 70, 78, 79, 82, 87, 89, 92, 96, 98, 103, 104, 131, 134, 165, 168, 172, 176, 192, 207, 216, 219, 267, 277, 288, 304, 315, 322, 339, 361, 385, 391, 402, 410, 483, 498, 498, 514], "ζ = 1/4*": [16, 17, 28, 31, 33, 38, 40, 41, 45, 46, 46, 48, 51, 51, 54, 55, 58, 60, 62, 64, 66, 67, 71, 74, 78, 79, 83, 86, 87, 90, 94, 95, 100, 102, 131, 133, 162, 168, 170, 175, 199, 214, 223, 225, 261, 269, 286, 295, 315, 321, 344, 362, 388, 392, 403, 412, 485, 494, 498, 510], "ζ = 1/2": [28, 29, 31, 32, 35, 36, 38, 44, 44, 48, 49, 50, 52, 53, 56, 58, 61, 62, 65, 65, 67, 72, 73, 74, 77, 81, 82, 82, 86, 86, 90, 93, 97, 99, 131, 133, 162, 166, 166, 173, 207, 220, 230, 235, 255, 259, 281, 285, 318, 318, 348, 363, 391, 394, 405, 413, 486, 488, 502, 504]}, "(0, ζ, 0)": {"ζ = 0": [0, 0, 0, 27, 32, 33, 42, 43, 45, 45, 47, 48, 49, 51, 52, 55, 57, 58, 61, 63, 64, 67, 70, 70, 78, 79, 79, 87, 89, 94, 95, 96, 103, 103, 131, 134, 168, 168, 172, 176, 194, 205, 207, 216, 267, 277, 290, 309, 315, 322, 353, 354, 391, 391, 395, 402, 483, 498, 498, 514], "ζ = 1/4*": [13, 15, 25, 32, 34, 36, 42, 43, 45, 45, 47, 49, 51, 53, 54, 55, 59, 61, 62, 62, 64, 65, 70, 72, 78, 79, 81, 85, 87, 92, 95, 96, 100, 101, 131, 133, 164, 168, 173, 174, 199, 204, 212, 219, 264, 271, 291, 306, 317, 321, 354, 358, 387, 391, 395, 403, 482, 492, 502, 513], "ζ = 1/2": [25, 27, 28, 30, 32, 37, 43, 44, 46, 46, 48, 52, 55, 55, 56, 58, 59, 61, 63, 63, 64, 66, 66, 72, 77, 80, 82, 83, 87, 89, 94, 95, 98, 99, 131, 132, 165, 166, 170, 175, 203, 204, 215, 224, 261, 266, 290, 304, 319, 322, 354, 361, 387, 387, 396, 402, 481, 489, 507, 508]}, "(0, 0, ζ)": {"ζ = 0": [0, 0, 0, 27, 32, 33, 42, 43, 45, 45, 47, 47, 49, 51, 52, 55, 57, 58, 59, 63, 65, 67, 70, 70, 78, 79, 81, 87, 89, 92, 96, 97, 103, 104, 131, 134, 167, 168, 172, 176, 185, 207, 214, 216, 267, 277, 287, 315, 317, 322, 337, 358, 388, 391, 402, 409, 483, 492, 498, 517], "ζ = 1/4*": [9, 11, 19, 24, 29, 35, 43, 43, 45, 45, 46, 48, 49, 51, 52, 56, 58, 59, 60, 62, 65, 65, 67, 69, 75, 79, 80, 88, 89, 91, 96, 99, 103, 105, 131, 133, 166, 170, 171, 176, 184, 208, 214, 215, 268, 276, 289, 314, 316, 323, 337, 357, 388, 391, 401, 409, 483, 489, 501, 517], "ζ = 1/2": [16, 19, 19, 23, 32, 38, 38, 43, 45, 46, 46, 47, 50, 50, 52, 56, 58, 60, 61, 62, 62, 64, 66, 68, 74, 76, 81, 88, 90, 94, 95, 99, 103, 107, 132, 132, 166, 169, 173, 174, 184, 209, 213, 214, 272, 272, 291, 311, 316, 323, 337, 357, 388, 391, 401, 409, 482, 488, 504, 516]}}, "density_of_states": {"bin_width_cm-1": 40, "percent_of_modes": [10, 33, 13, 4, 7, 6, 4, 5, 3, 5, 3, 0, 7, 0]}, "mean_frequency_cm-1": 165, "mean_frequency_by_element_cm-1": {"Cs": 66, "Pb": 90, "O": 301}, "debye_temperature_of_the_mean_frequency_K": 317, "widest_gap_cm-1": 25, "branch_groups": [{"branches": 34, "range_cm-1": [0, 107], "kinetic_energy_percent": {"Cs": 69, "Pb": 27}}, {"branches": 2, "range_cm-1": [131, 134], "kinetic_energy_percent": {"Pb": 85}}, {"branches": 14, "range_cm-1": [157, 323], "kinetic_energy_percent": {"O": 95}}, {"branches": 6, "range_cm-1": [334, 456], "kinetic_energy_percent": {"O": 94}}, {"branches": 4, "range_cm-1": [481, 525], "kinetic_energy_percent": {"O": 94}}], "zero_point_energy_meV_per_atom": 30.7, "vibrational_free_energy_meV_per_atom": {"50 K": 29, "100 K": 21, "200 K": -6, "298 K": -44, "600 K": -201, "1000 K": -470}, "vibrational_entropy_J_per_K_mol_atoms": {"50 K": 9.3, "100 K": 19.2, "200 K": 32.4, "298 K": 41.2, "600 K": 57.9, "1000 K": 70.5}, "isochoric_heat_capacity_J_per_K_mol_atoms": {"50 K": 11.6, "100 K": 16.7, "200 K": 21.2, "298 K": 23.0, "600 K": 24.4, "1000 K": 24.7}, "isochoric_specific_heat_at_298_K_J_per_g_K": 0.228, "mean_on_site_force_constant_N_per_m": {"Cs": 40, "Pb": 204, "O": 100}, "rms_displacement_along_one_axis_at_298_K_Å": {"Cs": 0.149, "Pb": 0.139, "O": 0.152}, "rms_displacement_along_one_axis_at_0_K_Å": {"Cs": 0.047, "Pb": 0.04, "O": 0.07}, "rms_displacement_by_axis_at_298_K_Å": {"Cs": {"a": 0.142, "b": 0.149, "c": 0.149}, "Pb": {"a": 0.134, "b": 0.141, "c": 0.139}, "O": {"a": 0.133, "b": 0.156, "c": 0.15}}}, "ground_state": {"method": "r²SCAN+rVV10", "program": "dft", "energy_above_hull_meV_per_atom": 0, "magnetic_order": "none"}, "notes_on_the_results": {"notes": ["The zone's boundary is listed only where a wave doubles the cell. The softest mode there has 60% of its kinetic energy on Cs and 35% on Pb."]}, "run_times": {"this_property": ["r²SCAN+rVV10 single point, 271 runs: from 11 s (20 atoms, 4×4×4 k-mesh) to 4.1 min (40 atoms, 32 k-points) on 16 vCPUs, summing to 4.0 h.", "r²SCAN DFPT permittivity and Born charges with their ground state (20 atoms, 32 k-points, further k-points of its own for the field's response): 72 s on 16 vCPUs (Intel Xeon).", "phonopy, phonon spectrum and thermal properties from given force constants (20 atoms): 7 s on 4 vCPUs (AMD EPYC).", "phonopy, phonon density of states from given force constants (20 atoms): 3 s on 4 vCPUs (AMD EPYC).", "phonopy, phonon dispersion from given force constants (20 atoms): 2 s on 4 vCPUs (AMD EPYC).", "Together these used 65 vCPU-hours."]}}